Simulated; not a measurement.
{"formula": "La5IrAu2N", "space_group": "Cmc2_1", "property": "orbital make-up of the electronic states", "method": {"name": "r²SCAN, with Löwdin's projections of the states", "program": "our DFT code", "known_error": "In our tests on 61 crystals, our DFT code and VASP agreed within 0.05 eV on a centre and 1 point on a share nine times in ten, but another choice of orbitals often changes a share by 10 to 60% of itself, and typically moves a centre by 0.1 eV, or by 0.3 for an early metal's d and 0.7 for a metal's p."}, "notes": ["Our DFT code projects the states on free atoms' orbitals, made orthogonal by Löwdin's method, and our own script averages over energy, so counts and shares are approximate.", "A shell's centre is the mean energy of the middle 80% of its filled states, over all its element's atoms, and its marks are the means around their 10% and 90% points. Its count includes its share of the bonds, so a formally empty shell has one too.", "What a shell has below the lowest energy that is counted, as in the 2s bands of N, O and F, is left out, so its count can be short.", "Energies are from the Fermi level, and states are counted down to −12 eV. A shell may have gaps between its marks, so its centre is a mean and needn't be a level. Weight in a distant band can pull a mark far out, and the centre too.", "Densities of states are of both spins, and are converged to about 5%, except beside narrow peaks and in dips. Those at the Fermi level are averaged over about 0.1 eV, so beside a steep edge they take in its tail.", "The rest of the states lies in shells that aren't named, such as most elements' outer s, or in no orbital, as between the atoms. Most metals' empty p shells aren't projected on, so their neighbours' counts and shares take in part of that weight.", "The d shell of La is wide enough to take in part of the neighbours' states, so its weight in the filled states and at the Fermi level can be too high.", "The f shell of La is empty in the free atom, so its count is mixed in from other states, and its weight in the filled states and at the Fermi level depends much on the projection.", "These states are calculated without spin–orbit coupling, which would split Au 5d and Ir 5d."], "structure": {"cell": {"a": 4.177, "b": 18.097, "c": 13.352}, "sites": [["La", "4a", 0, 0.0032, 0], ["La", "4a", 0, 0.1435, 0.2283], ["La", "4a", 0, 0.1827, 0.6113], ["La", "4a", 0, 0.219, 0.9026], ["La", "4a", 0, 0.4586, 0.2375], ["Ir", "4a", 0, 0.2953, 0.257], ["Au", "4a", 0, 0.3679, 0.5477], ["Au", "4a", 0, 0.3932, 0.9054], ["N", "4a", 0, 0.0482, 0.6533]], "relaxed_in": "r²SCAN", "starting_structure": "a calculated one from the Alexandria database"}, "values": {"filled_shells": {"La 5d": {"electrons_per_atom": 2.0, "centre_eV": -2.32, "lower_mark_eV": -4.7, "upper_mark_eV": -0.2}, "La 4f": {"electrons_per_atom": 0.2, "centre_eV": -2.37, "lower_mark_eV": -4.3, "upper_mark_eV": -0.2}, "Ir 5d": {"electrons_per_atom": 8.0, "centre_eV": -2.9, "lower_mark_eV": -3.4, "upper_mark_eV": -2.5}, "Au 5d": {"electrons_per_atom": 9.6, "centre_eV": -4.87, "lower_mark_eV": -5.1, "upper_mark_eV": -4.6}, "N 2p": {"electrons_per_atom": 3.8, "centre_eV": -3.14, "lower_mark_eV": -3.8, "upper_mark_eV": -2.4}}, "states_at_the_fermi_level_per_eV_per_atom": 0.7, "mean_states_per_eV_per_atom_in_ranges_from_the_fermi_level": {"−1.5 to 0 eV": 0.51, "−0.3 to 0 eV": 0.69, "0 to 0.3 eV": 0.73, "0 to 1.5 eV": 1.05}, "shares_at_the_fermi_level_percent": {"La 5d": 65, "La 4f": 7, "Ir 5d": 2, "N 2p": 1, "Au 5d": 1, "the rest": 22}, "states_at_the_fermi_level_per_eV_per_atom_of_its_element": {"La 5d": 0.82, "La 4f": 0.086, "Ir 5d": 0.15, "Au 5d": 0.046, "N 2p": 0.094}}, "ground_state": {"method": "r²SCAN", "program": "our DFT code", "energy_above_hull_meV_per_atom": 21, "magnetic_order": "none"}, "notes_on_the_results": {"notes": ["Within 1.5 eV of the Fermi level the density of states, per eV and atom and averaged over about 0.1 eV, is highest (1.58) at the upper end of that range. Within 1.5 eV of the Fermi level it is lowest (0.15) at the lower end of that range."]}, "run_times": {"this_property": ["Our DFT code, r²SCAN single point with density of states (18 atoms, 243 k-points, 1,280-point k-mesh for the density of states): 6.0 min on 16 vCPUs (AMD EPYC)."]}}